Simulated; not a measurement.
{"formula": "CoNi2", "space_group": "Pm", "property": "magnetic ground state among collinear orders", "method": {"name": "r²SCAN", "program": "dft", "known_error": "On metals of V to Ni other than oxides and halides in our tests, it told rightly whether a magnet has a net moment or is an antiferromagnet in 82 of 96, made strong magnets' net moments 14% too large on average, and gave moments to 13 of 22 that have no magnetic order. Its competing phases and elements may have used any of our builds. Put on one zero, their energies agreed within 0.13 meV per atom in nine of ten, but about one magnetic run in fifty ended in another state."}, "notes": ["The moments are spins alone, and a site's is that within a sphere whose radius is about 0.4 of its atom's shortest bond.", "A label such as Co1 counts that element's sites, in the structure's order.", "Moments that are too large can reverse the polarisation's sign, as they do in iron.", "r²SCAN puts the magnetic metals Cr, Fe and Co too low in energy beside many of their compounds, so one that has been made can seem unstable, most of all where that element is among its competing phases.", "In our tests r²SCAN made most magnetic metals' net moments too large, a few by over half. A weak moment can be several times too large, and even a large one may not be real."], "caution": "Some of these results are doubtful; see the notes after them.", "structure": {"cell": {"a": 4.289, "b": 2.456, "c": 6.205, "beta": 103.66}, "sites": [["Co", "1a", 0, 0, 0], ["Co", "1b", 0.2784, 0.5, 0.3272], ["Ni", "1a", 0.2221, 0, 0.6625], ["Ni", "1a", 0.7785, 0, 0.3302], ["Ni", "1b", 0.4992, 0.5, 0.997], ["Ni", "1b", 0.7227, 0.5, 0.6646]], "relaxed_in": "r²SCAN", "starting_structure": "a calculated one from the Alexandria database"}, "values": {"magnetic_order": "ferromagnetic", "kind_of_order_is_decided_in_this_method": true, "net_moment_μB_per_formula_unit": 3.34, "magnetisation_T": 1.23, "site_moments_μB": {"Co1": 2.01, "Co2": 2.0, "Ni1": 0.81, "Ni2": 0.81, "Ni3": 0.79, "Ni4": 0.8}, "spin_polarisation_at_fermi_level_percent": -76, "list_of_orders": [{"order": "parallel spins", "energy_meV_per_magnetic_atom": 0}, {"order": "spins opposed in none of the Co1–Co2 pairs at 2.43 Å, none of the Co2–Ni3 pairs at 2.45 Å, none of the Ni1–Ni2 pairs at 2.45 Å, none of the Co1–Ni2 pairs at 2.45 Å, none of the Ni2–Ni3 pairs at 2.46 Å and all of the Ni1–Ni3 pairs at 2.46 Å (0.5 to 0.8 μB on Ni)", "energy_meV_per_magnetic_atom": 52}, {"order": "spins opposed in none of the Co1–Co2 pairs at 2.43 Å, none of the Co2–Ni3 pairs at 2.45 Å, all of the Ni1–Ni2 pairs at 2.45 Å, none of the Co1–Ni2 pairs at 2.45 Å, none of the Ni2–Ni3 pairs at 2.46 Å and none of the Ni1–Ni3 pairs at 2.46 Å (0.4 to 0.8 μB on Ni)", "energy_meV_per_magnetic_atom": 54}, {"order": "spins opposed in all of the Co1–Co2 pairs at 2.43 Å, none of the Co2–Ni3 pairs at 2.45 Å, all of the Ni1–Ni2 pairs at 2.45 Å, none of the Co1–Ni2 pairs at 2.45 Å, none of the Ni2–Ni3 pairs at 2.46 Å and none of the Ni1–Ni3 pairs at 2.46 Å (0.6 μB on Ni)", "energy_meV_per_magnetic_atom": 123}]}, "ground_state": {"method": "r²SCAN", "program": "dft", "energy_above_hull_meV_per_atom": 37}, "notes_on_the_results": {"notes": ["By their coarse meshes of k-points, the list's energies can be several meV off.", "The polarisation is averaged over about 0.1 eV, and is negative since it favours the minority spin.", "Another structure of this formula, one from Alexandria in space group Immm, lies 31 meV per atom below the crystal.", "This is the lowest state found from 48 collinear starts. The list's distances and energies, per Co or Ni atom, are from rougher runs with fewer k-points, on the structure relaxed from parallel spins. With the two compared states relaxed and with the full k-points, the best other state lies 49 meV per Co or Ni atom higher. The list leaves out further states, from +83 up."]}}